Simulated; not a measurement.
{"formula": "LiLuCu2F8", "space_group": "I422", "property": "orbital make-up of the electronic states", "method": {"name": "r²SCAN+U (U = 3 eV on Cu), with Löwdin's projections of the states", "program": "our DFT code", "known_error": "In our tests on eleven compounds of Cr to Ni, VASP's U, which acts on other orbitals than our DFT code's, gave the d states 1 to 9 points more of the valence edge, in one made the lowest empty state another band's, and moved the d states' centre up by up to 0.4 eV and the anion's p down by up to 0.6 in the five where those were compared, while another choice of orbitals often changes a share by 10 to 60% of itself."}, "notes": ["Our DFT code projects the states on free atoms' orbitals, made orthogonal by Löwdin's method, and our own script averages over energy, so counts and shares are approximate.", "A shell's centre is the mean energy of the middle 80% of its filled states, over all its element's atoms, and its marks are the means around their 10% and 90% points. Its count includes its share of the bonds, so a formally empty shell has one too.", "What a shell has below the lowest energy that is counted, as in the 2s bands of N, O and F, is left out, so its count can be short.", "Energies are from the valence-band top, and states are counted down to −12 eV. A shell may have gaps between its marks, so its centre is a mean and needn't be a level. Weight in a distant band can pull a mark far out, and the centre too.", "The U lowers the filled states of the shell that it acts on and raises the empty ones, so these figures depend on its size.", "The shares of the highest filled and the lowest empty state are means over any states that are degenerate with them. Those within 0.3 eV can differ, since a flatter band nearby can outweigh that state.", "The rest of the states lies in shells that aren't named, such as most elements' outer s, or in no orbital, as between the atoms. Most metals' empty p shells aren't projected on, so their neighbours' counts and shares take in part of that weight.", "The d shell of Lu is wide enough to take in part of the neighbours' states, so its weight in the filled states can be too high.", "r²SCAN puts Lu's filled 4f levels too high, so their centre is too shallow, and their share of the highest filled states can be too high.", "These states are calculated without spin–orbit coupling, which would split Lu 4f.", "The remaining notes are on the crystal's structure and ground state.", "In our tests on five chlorides and bromides, the gap in r²SCAN with a U was up to 1.5 eV too narrow. We have tested no fluoride, whose gap may be several eV too narrow.", "r²SCAN+U can choose the wrong magnetic order, or give one to a crystal that really has none."], "caution": "The crystal's structure or ground state is in some doubt; see the notes after the results.", "values": {"filled_shells": {"Lu 5d": {"electrons_per_atom": 0.9, "centre_eV": -3.19, "lower_mark_eV": -4.7, "upper_mark_eV": -1.3}, "Lu 4f": {"electrons_per_atom": 14.0, "centre_eV": -0.62, "lower_mark_eV": -1.3, "upper_mark_eV": -0.4}, "Cu 3d": {"electrons_per_atom": 9.1, "centre_eV": -2.23, "lower_mark_eV": -4.6, "upper_mark_eV": -0.5}, "F 2p": {"electrons_per_atom": 5.7, "centre_eV": -2.4, "lower_mark_eV": -4.3, "upper_mark_eV": -0.7}}, "shares_within_0.3_eV_of_the_valence_band_top_percent": {"F 2p": 48, "Cu 3d": 38, "Lu 4f": 11, "the rest": 2}, "shares_within_0.3_eV_of_the_conduction_band_bottom_percent": {"Cu 3d": 77, "F 2p": 20, "Lu 5d": 1, "the rest": 3}, "shares_of_the_highest_filled_state_percent": {"F 2p": 62, "Cu 3d": 26, "Lu 4f": 10, "the rest": 2}, "shares_of_the_lowest_empty_state_percent": {"Cu 3d": 77, "F 2p": 19, "Lu 5d": 1, "the rest": 3}}, "structure": {"cell": {"a": 5.194, "c": 10.136}, "sites": [["Li", "2a", 0, 0, 0], ["Lu", "2b", 0, 0, 0.5], ["Cu", "4d", 0, 0.5, 0.25], ["F", "16k", 0.1819, 0.3099, 0.6197]], "relaxed_in": "r²SCAN+U (U = 3 eV on Cu)", "starting_structure": "a calculated one, made by putting other elements into a structure from the Materials Project or the Crystallography Open Database and relaxing it with the learned potential PET-OMat"}, "ground_state": {"method": "r²SCAN+U", "program": "our DFT code", "energy_above_hull_meV_per_atom": 31, "magnetic_order": "antiferromagnetic"}, "notes_on_the_results": {"notes": ["The remaining notes are on the crystal's structure and ground state.", "The electrons with a U may settle in several states, and this is the lowest that a search found in this cell."]}, "run_times": {"this_property": ["Our DFT code, r²SCAN+U single point with density of states (24 atoms, 75 k-points, 726-point k-mesh for the density of states, spin-polarised): 1.9 min on 16 vCPUs (Intel Xeon)."]}}